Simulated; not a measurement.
{"formula": "CuH3IO6·H2O", "space_group": "P2_12_12_1", "property": "Bader charges", "method": {"name": "r²SCAN+rVV10, with Bader's analysis of the density", "program": "our DFT code", "known_error": "In our tests on over 100 crystals, our DFT code's and VASP's mean charges of an element differed by 0.01 e in the median, and by about 0.3 e at most, in perchlorates, where our DFT code's match a calculation with all the electrons."}, "notes": ["Sites are numbered by element in the order of the structure's list, and are given only where an element's atoms differ by 0.05 e or more.", "A Bader charge is not an oxidation state: in a salt it's usually smaller, and in an alloy it also counts how the atoms share the space.", "Our own script averages the atoms' charges, and gives any maximum of the density on a bond between two like atoms of a non-metal or metalloid to those atoms.", "The values leave out spin–orbit coupling.", "The remaining notes are on the crystal's structure and ground state.", "Without a U, the gap in r²SCAN+rVV10 of a compound with moments on an open d shell can be several times too narrow.", "r²SCAN+rVV10 can choose the wrong magnetic order, or give one to a crystal that really has none."], "values": {"mean_charges_e": {"Cu": 1.28, "H": 0.65, "I": 3.64, "O": -1.17}, "charges_of_unlike_sites_e": {"O1": -1.17, "O2": -1.12, "O3": -1.16, "O4": -1.19, "O5": -1.17, "O6": -1.23, "O7": -1.11}, "mean_basin_volumes_Å3": {"Cu": 9.5, "H": 1.5, "I": 8.6, "O": 14.5}}, "structure": {"cell": {"a": 5.268, "b": 6.155, "c": 15.724}, "sites": [["Cu", "4a", 0.1558, 0.1358, 0.0627], ["H", "4a", 0.0216, 0.7174, 0.0866], ["H", "4a", 0.0619, 0.2853, 0.5029], ["H", "4a", 0.0337, 0.0449, 0.6698], ["H", "4a", 0.074, 0.0828, 0.2656], ["H", "4a", 0.1105, 0.429, 0.6649], ["I", "4a", 0.2089, 0.2032, 0.8464], ["O", "4a", 0.0009, 0.451, 0.8817], ["O", "4a", 0.0096, 0.6198, 0.329], ["O", "4a", 0.0767, 0.5342, 0.6179], ["O", "4a", 0.1115, 0.0609, 0.3279], ["O", "4a", 0.1051, 0.2262, 0.7369], ["O", "4a", 0.0813, 0.7954, 0.0362], ["O", "4a", 0.1673, 0.8055, 0.4593]], "relaxed_in": "r²SCAN+rVV10", "starting_structure": "a calculated one from the Materials Project"}, "ground_state": {"method": "r²SCAN+rVV10", "program": "our DFT code", "energy_above_hull_meV_per_atom": 27, "magnetic_order": "antiferromagnetic"}, "run_times": {"this_property": ["Our DFT code, r²SCAN+rVV10 single point with Bader charges (56 atoms, 72 k-points, spin-polarised): 2.2 min on 16 vCPUs (AMD EPYC)."]}}